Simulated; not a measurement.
{"formula": "Ba3Sr4Sn4", "space_group": "Immm", "property": "elastic stiffness", "method": {"name": "r²SCAN, from the stresses under strains of about 1% with the atoms relaxed, at 0 K", "program": "dft", "known_error": "In our tests of r²SCAN on semiconductors and insulators without moments, the bulk modulus was typically 6% from the measured one (167 crystals), and the shear modulus 4%, mostly too high (57). The strained cells have tetrahedra with Blöchl's correction."}, "notes": ["The constants are the independent ones, in Voigt's notation, with x along a and y in the plane of a and b.", "The first three moduli are a polycrystal's, as Hill's means of Reuss's and Voigt's bounds, and they give the sound speeds and the Debye temperature. The hydrostatic bulk modulus is a single crystal's, in the limit of zero pressure. The minimum conductivity is Cahill's estimate of what vibrations alone would carry in the same solid fully disordered, at high temperature, and isn't the crystal's.", "An elastically stable crystal can still have unstable vibrations.", "The values leave out spin–orbit coupling."], "caution": "The crystal's structure or ground state is in some doubt; see the notes after the results.", "structure": {"cell": {"a": 5.522, "b": 8.72, "c": 18.664}, "sites": [["Ba", "2a", 0, 0, 0], ["Ba", "4j", 0.5, 0, 0.3961], ["Sr", "8l", 0, 0.2856, 0.3262], ["Sn", "4h", 0, 0.1749, 0.5], ["Sn", "4i", 0, 0, 0.2065]], "relaxed_in": "r²SCAN", "starting_structure": "a calculated one from the Alexandria database"}, "values": {"bulk_modulus_GPa": 26.1, "shear_modulus_GPa": 15.4, "young_modulus_GPa": 38.6, "poisson_ratio": 0.25, "elastically_stable": true, "elastic_constants_GPa": {"C11": 54.7, "C12": 19.9, "C13": 11.2, "C22": 35.0, "C23": 15.3, "C33": 55.2, "C44": 9.8, "C55": 16.0, "C66": 23.4}, "density_g_per_cm3": 4.57, "hydrostatic_bulk_modulus_GPa": 25.8, "bulk_modulus_bounds_GPa": [25.8, 26.4], "shear_modulus_bounds_GPa": [14.4, 16.4], "universal_anisotropy_index": 0.73, "bulk_over_shear_modulus": 1.69, "young_moduli_along_x_y_z_GPa": [43.3, 25.4, 48.4], "linear_compressibilities_along_x_y_z_per_TPa": [9.3, 18.4, 11.1], "longitudinal_sound_speed_km_per_s": 3.19, "transverse_sound_speed_km_per_s": 1.84, "mean_sound_speed_km_per_s": 2.04, "debye_temperature_K": 176, "minimum_lattice_thermal_conductivity_W_per_m_K": 0.32}, "ground_state": {"method": "r²SCAN", "program": "dft", "energy_above_hull_meV_per_atom": 47, "magnetic_order": "none"}, "notes_on_the_results": {"notes": ["The remaining notes are on the crystal's structure and ground state.", "In r²SCAN, a gap as narrow as this crystal's is often half the real one, or less."]}, "run_times": {"this_property": ["r²SCAN relaxation in a fixed cell for the elastic constants, 6 runs (11 atoms, 12×12×12 k-mesh): from 76 s to 5.0 min (both of those: 4 steps) on 16 vCPUs, summing to 17 min."]}}